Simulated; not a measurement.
{"formula": "Pt2Te3", "space_group": "R-3m", "property": "vacancy", "of": {"defect": "Pt vacancy", "site": ["Pt", "6c", 0, 0, 0.1526], "charge": 0}, "method": {"name": "r²SCAN+rVV10 supercell, relaxed in a fixed cell", "program": "dft", "known_error": "In 25 pure metals the vacancy's energy was 0.3 eV from the measured one on average and up to 1.1 eV off; no alloy or metallic compound was checked, and of magnetic compounds only two oxides, whose O vacancies were 0.3 and 0.9 eV too high."}, "notes": ["It is in a supercell of 70 atoms that repeats every 10.6 Å.", "In the compound the chemical potential of Pt is at most its element's, and wherever it is lower, the vacancy costs less by as much.", "An element's sites are numbered in the order in which the structure lists them.", "The values leave out spin–orbit coupling."], "values": {"formation_energy_with_its_atom_put_in_its_element_eV": 2.18, "the_same_with_no_atom_moved_eV": 2.38, "element_as": "fcc Pt (space group Fm-3m)", "change_of_net_moment_muB": 0.0}, "structure": {"cell": {"a": 4.012, "c": 51.653}, "sites": [["Pt", "6c", 0, 0, 0.0514], ["Pt", "6c", 0, 0, 0.1526], ["Te", "6c", 0, 0, 0.2551], ["Te", "6c", 0, 0, 0.3584], ["Te", "6c", 0, 0, 0.4625]], "relaxed_in": "r²SCAN+rVV10", "starting_structure": "a measured one from the Crystallography Open Database"}, "ground_state": {"method": "r²SCAN+rVV10", "program": "dft", "energy_above_hull_meV_per_atom": 0, "magnetic_order": "none"}, "notes_on_the_results": {"notes": ["Of the sites that DFT relaxed, the cheapest is Pt2.", "Relaxing moves the nearest atoms: 3 Te by between 0.45 Å inwards and 0.04 Å outwards; 3 Pt by 0.06 Å inwards on average. The distances that shorten by 0.4 Å or more, to under 3.6 Å, are 1 Pt–Te from 3.53 to 3.00 Å, 1 Pt–Te from 3.53 to 3.12 Å and 1 Te–Te from 4.01 to 3.58 Å.", "A learned potential (PET-OMat) gave DFT its first guesses. It also pushed the atoms around this vacancy to look for other minima, and the lowest that it reached in that way led DFT to a higher form. From the undistorted crystal, DFT reached the same energy. Also relaxed: Pt2 from a pushed guess, 0.22 eV higher (its largest move is Pt's 1.36 Å and its shortest new contact is Pt–Te at 2.65 Å); Pt1, 0.36 eV higher (its largest move is Te's 0.08 Å)."]}, "run_times": {"this_property": ["The learned potential PET-OMat, relaxations of a supercell with a vacancy (69 atoms, 2 defect positions): 49 s on 16 vCPUs (AMD EPYC).", "r²SCAN+rVV10 relaxation in a fixed cell, 5 runs (12 k-points): from 2.0 min (70 atoms, 5 steps) to 3.1 min (69 atoms, 9 steps) on 16 vCPUs (AMD EPYC), summing to 13 min.", "r²SCAN+rVV10 single point, 12 runs: from 34 s (10 atoms, 756 k-points) to 6.3 min (69 atoms, 108 k-points) on 16 vCPUs (AMD EPYC), summing to 29 min.", "r²SCAN+rVV10 single point (10 atoms, 84 k-points): 13 s on 4 vCPUs (AMD EPYC).", "Together these used 11 vCPU-hours.", "Its runs, timed or not, include those on the perfect crystal, but not any shared ones behind its element's energy."]}}